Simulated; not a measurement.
{"formula": "Ni2PdPtTe6", "space_group": "R3", "property": "orbital make-up of the electronic states", "method": {"name": "r²SCAN, with Löwdin's projections of the states", "program": "our DFT code", "known_error": "In our tests on 61 crystals, our DFT code and VASP agreed within 0.05 eV on a centre and 1 point on a share nine times in ten, but another choice of orbitals often changes a share by 10 to 60% of itself, and typically moves a centre by 0.1 eV, or by 0.3 for an early metal's d and 0.7 for a metal's p."}, "notes": ["Our DFT code projects the states on free atoms' orbitals, made orthogonal by Löwdin's method, and our own script averages over energy, so counts and shares are approximate.", "A shell's centre is the mean energy of the middle 80% of its filled states, over all its element's atoms, and its marks are the means around their 10% and 90% points. Its count includes its share of the bonds, so a formally empty shell has one too.", "Energies are from the Fermi level, and states are counted down to −12 eV, or −17 for Te 5s and Te 5p. A shell may have gaps between its marks, so its centre is a mean and needn't be a level. Weight in a distant band can pull a mark far out, and the centre too.", "Densities of states are of both spins, and are converged to about 5%, except beside narrow peaks and in dips. Those at the Fermi level are averaged over about 0.1 eV, so beside a steep edge they take in its tail.", "The rest of the states lies in shells that aren't named, such as most elements' outer s, or in no orbital, as between the atoms. Most metals' empty p shells aren't projected on, so their neighbours' counts and shares take in part of that weight.", "These states are calculated without spin–orbit coupling, which would split Pt 5d and Te 5p."], "structure": {"cell": {"a": 6.76, "c": 17.674}, "sites": [["Ni", "3a", 0, 0, 0], ["Ni", "3a", 0, 0, 0.499], ["Pd", "3a", 0, 0, 0.1987], ["Pt", "3a", 0, 0, 0.6965], ["Te", "9b", 0.0148, 0.3114, 0.0956], ["Te", "9b", 0.019, 0.7068, 0.5958]], "relaxed_in": "r²SCAN", "starting_structure": "a calculated one from the Alexandria database"}, "values": {"filled_shells": {"Ni 3d": {"electrons_per_atom": 8.9, "centre_eV": -2.14, "lower_mark_eV": -3.7, "upper_mark_eV": -1.0}, "Pd 4d": {"electrons_per_atom": 9.2, "centre_eV": -3.68, "lower_mark_eV": -5.4, "upper_mark_eV": -2.1}, "Pt 5d": {"electrons_per_atom": 8.9, "centre_eV": -4.08, "lower_mark_eV": -5.8, "upper_mark_eV": -2.2}, "Te 5s": {"electrons_per_atom": 1.9, "centre_eV": -11.82, "lower_mark_eV": -13.1, "upper_mark_eV": -7.0}, "Te 5p": {"electrons_per_atom": 4.2, "centre_eV": -3.62, "lower_mark_eV": -6.2, "upper_mark_eV": -0.8}}, "states_at_the_fermi_level_per_eV_per_atom": 0.43, "mean_states_per_eV_per_atom_in_ranges_from_the_fermi_level": {"−1.5 to 0 eV": 0.64, "−0.3 to 0 eV": 0.58, "0 to 0.3 eV": 0.48, "0 to 1.5 eV": 0.58}, "shares_at_the_fermi_level_percent": {"Te 5p": 57, "Ni 3d": 22, "Pd 4d": 7, "Pt 5d": 5, "Te 5s": 4, "the rest": 4}, "states_at_the_fermi_level_per_eV_per_atom_of_its_element": {"Ni 3d": 0.47, "Pd 4d": 0.31, "Pt 5d": 0.23, "Te 5s": 0.029, "Te 5p": 0.41}}, "ground_state": {"method": "r²SCAN", "program": "our DFT code", "energy_above_hull_meV_per_atom": 84, "magnetic_order": "ferrimagnetic", "kind_of_order_is_decided_in_this_method": false}, "notes_on_the_results": {"notes": ["Within 1.5 eV of the Fermi level the density of states, per eV and atom and averaged over about 0.1 eV, is highest (1.06) at the lower end of that range. Within 1.5 eV of the Fermi level it is lowest (0.41) at +0.05 eV.", "The remaining notes are on the crystal's structure and ground state.", "The magnetic order is undecided, since the lowest states are too close to rank with confidence. Its opposed Ni moments are equal, as in an antiferromagnet, and it counts as ferrimagnetic only because no symmetry relates their sites. Only some starts reach its moments, and DFT often gives such a metal moments that the real one lacks, so this one's may not be real."]}, "run_times": {"this_property": ["Our DFT code, r²SCAN single point with density of states (10 atoms, 7×7×7 k-mesh, 12×12×12 k-mesh for the density of states, spin-polarised): 4.2 min on 16 vCPUs (Intel Xeon)."]}}